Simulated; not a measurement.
{"formula": "MnGa2TeSe3", "space_group": "P1", "property": "altermagnetism and spin splitting", "method": {"name": "r²SCAN+rVV10", "program": "dft", "known_error": "Its classing of a given order agreed with a second analysis for all 137 antiferromagnets in our tests, so it is as sure as the calculated order and structure."}, "notes": ["In the calculated order, spins are opposed in all of the Mn–Mn pairs at 5.72 Å and in none at 5.82 Å. The real crystal's pattern can be another.", "The values leave out spin–orbit coupling.", "The remaining notes are on the crystal's structure and ground state.", "Without a U, the gap in r²SCAN+rVV10 of a compound with moments on an open d shell can be several times too narrow.", "r²SCAN+rVV10 can choose the wrong magnetic order, or give one to a crystal that really has none."], "values": {"is_altermagnet": false, "largest_spin_moment_within_a_sphere_μB": 4.27}, "structure": {"cell": {"a": 5.723, "b": 5.824, "c": 6.787, "alpha": 113.96, "beta": 114.34, "gamma": 90.85}, "sites": [["Mn", "1a", 0, 0, 0], ["Ga", "1a", 0.5281, 0.4875, 0.012], ["Ga", "1a", 0.7842, 0.2587, 0.5209], ["Te", "1a", 0.3974, 0.8602, 0.2925], ["Se", "1a", 0.156, 0.1219, 0.7491], ["Se", "1a", 0.626, 0.6048, 0.7459], ["Se", "1a", 0.9085, 0.3944, 0.2776]], "relaxed_in": "r²SCAN+rVV10", "starting_structure": "a calculated one from the Open Quantum Materials Database"}, "ground_state": {"method": "r²SCAN+rVV10", "program": "dft", "energy_above_hull_meV_per_atom": 15, "magnetic_order": "antiferromagnetic"}, "notes_on_the_results": {"notes": ["It isn't an altermagnet, since a translation takes one spin's atoms to the other's, which makes the two spins' bands the same at every k-point. None of the orders that were searched is one."]}}